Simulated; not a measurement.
{"formula": "ZrH2S", "space_group": "R3m", "property": "spin–orbit splittings at the band edges", "method": {"name": "r²SCAN with spin–orbit coupling", "program": "dft", "known_error": "In our tests on 11 semiconductors with no atom heavier than tellurium, r²SCAN's split-off energies were typically 5% under the measured ones (in Carrier and Wei, arXiv:cond-mat/0403409), while its gaps are usually too narrow, and its spin splittings have had only one test against measurement (Sakano et al., arXiv:1205.3005)."}, "notes": ["The bands, and so the gap, were made self-consistent with spin–orbit coupling, with no atom moved.", "Coordinates of k are in the reciprocal axes of the conventional cell."], "caution": "Some of these results are doubtful; see the notes after them.", "structure": {"cell": {"a": 3.459, "c": 13.136}, "sites": [["Zr", "3a", 0, 0, 0], ["H", "3a", 0, 0, 0.3092], ["H", "3a", 0, 0, 0.607], ["S", "3a", 0, 0, 0.7952]], "relaxed_in": "r²SCAN", "starting_structure": "a guess, made by putting other elements into another crystal's structure, and relaxing or resizing it with learned potentials"}, "values": {"r²SCAN_gap_without_the_coupling_eV": 0.46, "r²SCAN_gap_with_the_coupling_eV": 0.44, "valence_top_at": "zone-boundary point k = (0, 0, 1.5)", "conduction_bottom_at": "near k = (0.09, 0, 0.65)", "valence_spin_splitting_meV": 0, "valence_spin_splitting_coefficient_α_eV_Å": 0.18, "conduction_spin_splitting_meV": 29}, "ground_state": {"method": "r²SCAN", "program": "dft", "energy_above_hull_meV_per_atom": 0, "magnetic_order": "none"}, "notes_on_the_results": {"notes": ["r²SCAN's gap with the coupling, 0.44 eV, is well under HSE06's with spin–orbit coupling, 0.75, which can make the spin splittings many times too large.", "Without the coupling, neither edge is a threefold level that lies clear of the other bands, so no split-off energy is given.", "Spins at the valence edge: the band's two branches lie within 1 meV of each other. Near the zone-boundary point k = (0, 0, 1.5) they part by 2αk, with a linear coefficient α of 0.18 eV Å across [0 0 1] and next to nothing along it. The spins circle round the point at right angles to k, in Rashba's pattern. Their component along any one axis makes up at most 50% of their squared length, with each direction of k weighted by its splitting squared. Rashba's pattern makes up 100% of the spins' squared length, with the same weights.", "Spins at the conduction edge: the band's two branches lie 29 meV apart. The edge is a valley away from the k-points at which time reversal makes them meet, so it has no linear coefficient. Of such points the band comes nearest to the edge at Γ, 44 meV higher, near which its branches part by 2αk, with α of 0.07 eV Å along [0 0 1] and next to nothing across it.", "The remaining notes are on the crystal's structure and ground state.", "In r²SCAN, a gap as narrow as this crystal's is often half the real one, or less."]}, "run_times": {"this_property": ["r²SCAN+SOC single point with band energies (4 atoms, 320 k-points, with a search for the band edges over many further k-points): 10 s on 4 vCPUs (Intel Xeon)."]}}